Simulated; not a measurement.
{"step": "NH2* → NH* + H*", "face": "IrSi(011)", "about": "Part of a network of reactions for the thermal atomic layer deposition of IrSi on itself. The slab was cut from the crystal at rev-vdW-DF2's lattice (a = 5.556, b = 3.295, c = 6.265 Å), and is 7.4 Å thick, with its lowest 50% of atoms held and Si outermost. In rev-vdW-DF2 it had the lowest surface energy, by only 1 to 3%, of 38 endings of 9 low-index faces that aren't polar, each in its smallest cell, at chemical potentials midway between those of the film's equilibria with its two neighbouring solids. In rev-vdW-DF2's tests of this slab with Cl, CO and an adatom, a finer k-mesh than the energies' moved an energy of adsorption by up to 0.03 eV (1.6%), and more held layers by 0.07 eV (4.1%), where the percentages are of those energies' mean size.", "method": "Plane-wave PAW DFT in our DFT code. rev-vdW-DF2 made the structures and vibrations, from starts that learned potentials proposed, and r²SCAN+rVV10, optB88-vdW and RPBE are single points on those structures. optB88-vdW is close kin to rev-vdW-DF2, so their agreement shows little, and RPBE has no dispersion, so it binds large fragments too weakly. A star marks what is adsorbed. Each fragment is alone in its cell on a clean face, where a film that grows is crowded and rough. Energies are electronic, with no zero-point energy unless they say so. The slab is Ir48Si48, with its lowest 48 atoms held, in a cell of 1.57 nm² by 22.5 Å, with a dipole correction. Its k-mesh is 2×2 shifted for structures and 2×2 shifted for energies, which are extrapolated from a Gaussian smearing of 0.2 eV. Each energy had a search for lower electronic states. rev-vdW-DF2's also tested for a magnet, and the other methods have spin only where it found one. Wavenumbers are with the slab held still, so by the reduced mass the stretch of a bond to one of its atoms is too low, by up to about half where that atom is much the lighter. Reactants and products are each at their lowest found, and apart, from runs that aren't among those timed here. Atoms count as bonded within 1.22 times the sum of their covalent radii plus 0.1 Å, and hollows of different stacking aren't told apart.", "search": "The learned potential PET-MAD began 18 scans and 40 guesses with the bonds half made, and refined the lowest, which it also tried at 24 other places. Another learned potential climbed from 32 copies of the lowest tops. DFT tried 2 of the lowest paths, and a lower one may exist. Moves between sites and conformers are taken to be faster than the step. One calculator jumped between all these structures, which is the likely cause of any warning on its trajectory's energy.", "known_errors": ["Against 15 barriers of small molecules on Ru, Rh, Ir and NiAl, derived from measurements (three are those of functionals that match molecular beams, one of them RPBE), the mean absolute error was 0.41 eV (46% of the mean size) in rev-vdW-DF2, 0.50 (55%) in r²SCAN+rVV10, 0.35 (39%) in optB88-vdW and 0.16 (18%) in RPBE. On average rev-vdW-DF2 put the 7 from the gas 0.56 eV (77%) too low, the 5 splittings on the surface 0.29 eV (31%) too low and the 3 recombinations 0.28 eV (22%) too high. In rev-vdW-DF2, 29 differences between them of over 0.2 eV (0.87 on average) were 58% off, and 86% had the right sign. So rev-vdW-DF2 missed our pass mark (0.2 eV and 25%, with differences under 50% off and 85% right in sign). RPBE met it. Trends between faces are barely tested. No measured case had a halogen, a precursor or a large ligand, or was on Mo or a silicide.", "A random 162 steps were searched again on PET-MAD alone, about three times as hard and from another seed. In rev-vdW-DF2 its top was over 0.1 eV lower (about 14% of a typical barrier) in 24, and that much higher in 11. Only 10 of the lower ones were converged saddles that lead to the products, and those were at most 0.5 eV lower.", "As a test of the program alone, VASP made r²SCAN+rVV10 single points on the same structures for 1099 steps of smaller fragments without spin. Its barriers differed from our DFT code's by a mean 0.004 eV (0.6% of their mean size), and by at most 0.03."], "outcome": "The top is a saddle that was converged on DFT's forces, with a negative curvature along its mode. DFT relaxations from its two sides gave the structures before and after it. Those could stop at 0.05 eV/Å, so either may be a shelf and no true minimum.", "top_above_the_reactants_eV": {"rev-vdW-DF2": 1.59, "r²SCAN+rVV10": 1.64, "optB88-vdW": 1.72, "RPBE": 1.81, "range": "0.22 eV, 13% of their mean size (0.13 eV without RPBE)"}, "reaction_energy_eV": {"rev-vdW-DF2": 1.06, "r²SCAN+rVV10": 0.96, "optB88-vdW": 1.19, "RPBE": 1.27, "range": "0.31 eV, 28% of their mean size (0.23 eV without RPBE)", "signs": "agree"}, "rates": {"about": "By transition-state theory, at kT/h over the highest in free energy of the top and the two sides, with no tunnelling, diffusion or count of equivalent paths. Where two fragments meet, a constant is per site, and is to be multiplied by both coverages. The adsorbate's atoms vibrate harmonically on a rigid slab, with imaginary modes and those under 50 cm⁻¹ raised to that, which understates the entropy of what is loosely bound.", "°C": [200, 300, 400], "forward": {"rev-vdW-DF2_zero_point_change_to_the_top_eV": -0.16, "rev-vdW-DF2_prefactor_over_the_top_at_300_°C_per_s": "1.0e+12", "log10_rate_constant_per_s": {"rev-vdW-DF2": [-3.2, -0.6, 1.3], "r²SCAN+rVV10": [-3.7, -0.9, 1.0], "optB88-vdW": [-4.6, -1.7, 0.3], "RPBE": [-5.6, -2.5, -0.3], "range": [2.4, 1.9, 1.6], "range_without_RPBE": [1.4, 1.1, 1.0]}}, "backward": {"rev-vdW-DF2_zero_point_change_to_the_top_eV": -0.07, "rev-vdW-DF2_prefactor_over_the_top_at_300_°C_per_s": "6.0e+12", "log10_rate_constant_per_s": {"rev-vdW-DF2": [7.8, 8.7, 9.4], "r²SCAN+rVV10": [6.3, 7.5, 8.3], "optB88-vdW": [7.8, 8.7, 9.4], "RPBE": [7.8, 8.7, 9.3], "range": [1.5, 1.2, 1.1], "range_without_RPBE": [1.5, 1.2, 1.1]}}}, "in_rev-vdW-DF2": {"apart": {"NH2*": "N to 1 Si", "H*": "H to 1 Ir", "NH*": "N to 1 Ir and 1 Si"}, "along_the_path": {"before": {"eV_against_the_top_on_the_structures_mesh": -1.29, "parting_N1–H3_Å": 1.03, "bonded": "N to 1 Ir and 1 Si"}, "top": {"eV_against_the_top_on_the_structures_mesh": 0.0, "parting_N1–H3_Å": 1.54, "bonded": "N to 1 Ir and 1 Si; H to 1 Ir"}, "after": {"eV_against_the_top_on_the_structures_mesh": -0.37, "parting_N1–H3_Å": 2.69, "bonded": "N to 1 Ir and 1 Si; H to 1 Ir"}}, "at_the_top": {"bonds_to_the_slab_Å": {"N1–Si(s)": [1.76], "N1–Ir(s)": [2.19], "H3–Ir(s)": [1.78]}, "own_bonds_Å": {"N1–H2": 1.03}, "bader_charge_e": -0.82, "bader_charges_e": {"N1": -1.38, "H2": 0.37, "H3": 0.19}, "work_function_eV": {"clean": 4.95, "with_it": 4.83}, "d_band_centre_of_the_bonded_atoms_when_clean_eV": -2.11, "largest_move_of_a_slab_atom_Å": 0.25, "wavenumbers_cm-1": "1073i 291 365 583 718 803 869 1085 3378", "structure_Å": "N1 0.00 0.00 1.10; H2 -0.57 -0.31 1.90; H3 1.17 -0.91 0.68; Ir(s) -0.70 -1.01 -0.71; Si(s) -0.45 1.39 0.12; Ir(s) 1.91 -1.91 -0.60"}}, "run_times": ["a search for a fragment's poses with the learned potential PET-MAD (99 atoms): 374 s on 16 vCPUs (Intel Xeon).", "a search for a step's saddles with the learned potential PET-MAD (99 atoms): 1,521 s on 16 vCPUs (Intel Xeon).", "rev-vdW-DF2 search for a saddle and its ends in our DFT code, with the learned potential PET-MAD choosing the steps (99 atoms): 626 s on 16 vCPUs (AMD EPYC).", "rev-vdW-DF2 relaxation of a slab in our DFT code (96 atoms): 55 s on 16 vCPUs (AMD EPYC).", "rev-vdW-DF2 single point on a slab in our DFT code, with a search for lower electronic states, 3 runs (96 to 99 atoms): 24 to 293 s each on 16 vCPUs (AMD EPYC, Intel Xeon).", "r²SCAN+rVV10 single point on a slab in our DFT code, with a search for lower electronic states, 2 runs (96 to 99 atoms): 126 to 257 s each on 16 vCPUs (AMD EPYC, Intel Xeon).", "optB88-vdW single point on a slab in our DFT code, with a search for lower electronic states, 2 runs (96 to 99 atoms): 24 to 47 s each on 16 vCPUs (AMD EPYC, Intel Xeon).", "RPBE single point on a slab in our DFT code, with a search for lower electronic states, 2 runs (96 to 99 atoms): 22 to 39 s each on 16 vCPUs (AMD EPYC, Intel Xeon).", "searches for saddles and their ends with a learned potential, and not DFT (99 atoms): 7 s on one shared H100.", "rev-vdW-DF2 force constants of an adsorbate by finite differences in our DFT code (99 atoms): 308 s on 16 vCPUs (AMD EPYC)."]}